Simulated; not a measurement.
{"series": "Ions by the loss of Cl from GeCl₄₋ₙBrₙ, in the gas", "what_changes": "the number of Cl ligands that Br replaces, n", "about": "These values are gathered from the members' own records, and the series may have further members that aren't given here. A pair of members is compared in the methods that have both. The methods disagree on it if two put it in opposite orders, each by more than any stated margin, and it's otherwise too close to tell if one is within that margin. Signs are counted likewise. A percentage is null where the mean size is within the margin. Agreement between methods doesn't show that they're right.", "quantities": [{"quantity": "the threshold at 0 K of dissociative attachment, with the electron on what is lost, in eV", "methods_and_checks": ["A threshold is the least energy that an electron has to bring for the parts at rest, with no barrier or resonance calculated, and a negative one means that the step gives out energy. Single points in PySCF, in a triple-zeta basis with diffuse functions (quadruple zeta for CCSD(T)), on ωB97X-D3(BJ) structures, with a shared spin–orbit shift and, unless the value is vertical, zero-point energy. A member may never have been made. Each ion has the lowest form that any start reached. Other isomers weren't searched for, and may lie lower. Thresholds of attachment aren't checked against measurements."], "members": [{"member": "e⁻ + GeCl4 → GeCl3 + Cl⁻", "ωB97M-V": 0.18, "PBE0-D3(BJ)": 0.19, "r²SCAN-D4": 0.11, "B2GP-PLYP-D3(BJ)": 0.25, "CCSD(T)": 0.31}, {"member": "e⁻ + GeCl3Br → GeCl2Br + Cl⁻", "ωB97M-V": 0.14, "PBE0-D3(BJ)": 0.14, "r²SCAN-D4": 0.06, "B2GP-PLYP-D3(BJ)": 0.2, "CCSD(T)": 0.26}, {"member": "e⁻ + GeCl2Br2 → GeClBr2 + Cl⁻", "ωB97M-V": 0.09, "PBE0-D3(BJ)": 0.1, "r²SCAN-D4": 0.02, "B2GP-PLYP-D3(BJ)": 0.16, "CCSD(T)": 0.21}, {"member": "e⁻ + GeClBr3 → GeBr3 + Cl⁻", "ωB97M-V": 0.05, "PBE0-D3(BJ)": 0.05, "r²SCAN-D4": -0.03, "B2GP-PLYP-D3(BJ)": 0.11, "CCSD(T)": 0.17}], "agreement": {"margin": 0.05, "all methods": {"on_each_member's_sign": {"agree": 2, "disagree": 0, "too_close_to_tell": 2}, "on_each_pair's_order": {"agree": 3, "disagree": 0, "too_close_to_tell": 3}}, "PBE0-D3(BJ) against ωB97M-V": {"on_each_member's_sign": {"agree": 3, "disagree": 0, "too_close_to_tell": 1}, "on_each_pair's_order": {"agree": 3, "disagree": 0, "too_close_to_tell": 3}, "mean_difference": 0.005, "mean_absolute_difference_as_percent_of_the_mean_size": 4.3, "mean_absolute_difference_in_changes_between_members_as_percent_of_their_mean_size": 9.1}, "r²SCAN-D4 against ωB97M-V": {"on_each_member's_sign": {"agree": 2, "disagree": 0, "too_close_to_tell": 2}, "on_each_pair's_order": {"agree": 3, "disagree": 0, "too_close_to_tell": 3}, "mean_difference": -0.075, "mean_absolute_difference_as_percent_of_the_mean_size": 65.2, "mean_absolute_difference_in_changes_between_members_as_percent_of_their_mean_size": 9.1}, "B2GP-PLYP-D3(BJ) against ωB97M-V": {"on_each_member's_sign": {"agree": 3, "disagree": 0, "too_close_to_tell": 1}, "on_each_pair's_order": {"agree": 3, "disagree": 0, "too_close_to_tell": 3}, "mean_difference": 0.065, "mean_absolute_difference_as_percent_of_the_mean_size": 56.5, "mean_absolute_difference_in_changes_between_members_as_percent_of_their_mean_size": 9.1}, "CCSD(T) against ωB97M-V": {"on_each_member's_sign": {"agree": 3, "disagree": 0, "too_close_to_tell": 1}, "on_each_pair's_order": {"agree": 3, "disagree": 0, "too_close_to_tell": 3}, "mean_difference": 0.122, "mean_absolute_difference_as_percent_of_the_mean_size": 106.5, "mean_absolute_difference_in_changes_between_members_as_percent_of_their_mean_size": 6.8}}}, {"quantity": "the threshold at 0 K of dissociative ionisation, in eV", "methods_and_checks": ["A threshold is the least energy that an electron has to bring for the parts at rest, with no barrier or resonance calculated, and a negative one means that the step gives out energy. Single points in PySCF, in a triple-zeta basis with diffuse functions (quadruple zeta for CCSD(T)), on ωB97X-D3(BJ) structures, with a shared spin–orbit shift and, unless the value is vertical, zero-point energy. A member may never have been made. Each ion has the lowest form that any start reached. Other isomers weren't searched for, and may lie lower. The check that follows covers only the members that are marked as within it. On 16 measured thresholds of dissociative ionisation (of halomethanes, three hydrides and three carbonyls), ωB97M-V is off by a mean of 0.25 eV (2.1%), which passes the limit of 3% that was set beforehand, as do its trends."], "members": [{"member": "e⁻ + GeCl4 → GeCl3⁺ + Cl + 2 e⁻", "ωB97M-V": 12.26, "PBE0-D3(BJ)": 12.24, "r²SCAN-D4": 12.28, "B2GP-PLYP-D3(BJ)": 12.22, "CCSD(T)": 12.27}, {"member": "e⁻ + GeCl3Br → GeCl2Br⁺ + Cl + 2 e⁻", "ωB97M-V": 12.08, "PBE0-D3(BJ)": 12.05, "r²SCAN-D4": 12.09, "B2GP-PLYP-D3(BJ)": 12.03, "CCSD(T)": 12.08}, {"member": "e⁻ + GeCl2Br2 → GeClBr2⁺ + Cl + 2 e⁻", "ωB97M-V": 11.92, "PBE0-D3(BJ)": 11.88, "r²SCAN-D4": 11.91, "B2GP-PLYP-D3(BJ)": 11.85, "CCSD(T)": 11.91}, {"member": "e⁻ + GeClBr3 → GeBr3⁺ + Cl + 2 e⁻", "ωB97M-V": 11.77, "PBE0-D3(BJ)": 11.71, "r²SCAN-D4": 11.74, "B2GP-PLYP-D3(BJ)": 11.68, "CCSD(T)": 11.75}], "agreement": {"margin": 0.05, "all methods": {"on_each_member's_sign": {"agree": 4, "disagree": 0}, "on_each_pair's_order": {"agree": 6, "disagree": 0}}, "PBE0-D3(BJ) against ωB97M-V": {"on_each_member's_sign": {"agree": 4, "disagree": 0}, "on_each_pair's_order": {"agree": 6, "disagree": 0}, "mean_difference": -0.0375, "mean_absolute_difference_as_percent_of_the_mean_size": 0.3, "mean_absolute_difference_in_changes_between_members_as_percent_of_their_mean_size": 8.0}, "r²SCAN-D4 against ωB97M-V": {"on_each_member's_sign": {"agree": 4, "disagree": 0}, "on_each_pair's_order": {"agree": 6, "disagree": 0}, "mean_difference": -0.0025, "mean_absolute_difference_as_percent_of_the_mean_size": 0.1, "mean_absolute_difference_in_changes_between_members_as_percent_of_their_mean_size": 10.4}, "B2GP-PLYP-D3(BJ) against ωB97M-V": {"on_each_member's_sign": {"agree": 4, "disagree": 0}, "on_each_pair's_order": {"agree": 6, "disagree": 0}, "mean_difference": -0.0625, "mean_absolute_difference_as_percent_of_the_mean_size": 0.5, "mean_absolute_difference_in_changes_between_members_as_percent_of_their_mean_size": 10.4}, "CCSD(T) against ωB97M-V": {"on_each_member's_sign": {"agree": 4, "disagree": 0}, "on_each_pair's_order": {"agree": 6, "disagree": 0}, "mean_difference": -0.005, "mean_absolute_difference_as_percent_of_the_mean_size": 0.1, "mean_absolute_difference_in_changes_between_members_as_percent_of_their_mean_size": 6.1}}}, {"quantity": "the threshold at 0 K of dissociative attachment, with the electron on what remains, in eV", "methods_and_checks": ["A threshold is the least energy that an electron has to bring for the parts at rest, with no barrier or resonance calculated, and a negative one means that the step gives out energy. Single points in PySCF, in a triple-zeta basis with diffuse functions (quadruple zeta for CCSD(T)), on ωB97X-D3(BJ) structures, with a shared spin–orbit shift and, unless the value is vertical, zero-point energy. A member may never have been made. Each ion has the lowest form that any start reached. Other isomers weren't searched for, and may lie lower. Thresholds of attachment aren't checked against measurements."], "members": [{"member": "e⁻ + GeCl4 → GeCl3⁻ + Cl", "ωB97M-V": -0.1, "PBE0-D3(BJ)": -0.03, "r²SCAN-D4": -0.03, "B2GP-PLYP-D3(BJ)": -0.05, "CCSD(T)": -0.01}, {"member": "e⁻ + GeCl3Br → GeCl2Br⁻ + Cl", "ωB97M-V": -0.15, "PBE0-D3(BJ)": -0.08, "r²SCAN-D4": -0.08, "B2GP-PLYP-D3(BJ)": -0.09, "CCSD(T)": -0.07}, {"member": "e⁻ + GeCl2Br2 → GeClBr2⁻ + Cl", "ωB97M-V": -0.19, "PBE0-D3(BJ)": -0.12, "r²SCAN-D4": -0.13, "B2GP-PLYP-D3(BJ)": -0.14, "CCSD(T)": -0.13}, {"member": "e⁻ + GeClBr3 → GeBr3⁻ + Cl", "ωB97M-V": -0.23, "PBE0-D3(BJ)": -0.16, "r²SCAN-D4": -0.17, "B2GP-PLYP-D3(BJ)": -0.17, "CCSD(T)": -0.17}], "agreement": {"margin": 0.05, "all methods": {"on_each_member's_sign": {"agree": 3, "disagree": 0, "too_close_to_tell": 1}, "on_each_pair's_order": {"agree": 3, "disagree": 0, "too_close_to_tell": 3}}, "PBE0-D3(BJ) against ωB97M-V": {"on_each_member's_sign": {"agree": 3, "disagree": 0, "too_close_to_tell": 1}, "on_each_pair's_order": {"agree": 3, "disagree": 0, "too_close_to_tell": 3}, "mean_difference": 0.07, "mean_absolute_difference_as_percent_of_the_mean_size": 41.8, "mean_absolute_difference_in_changes_between_members_as_percent_of_their_mean_size": 0.0}, "r²SCAN-D4 against ωB97M-V": {"on_each_member's_sign": {"agree": 3, "disagree": 0, "too_close_to_tell": 1}, "on_each_pair's_order": {"agree": 3, "disagree": 0, "too_close_to_tell": 3}, "mean_difference": 0.065, "mean_absolute_difference_as_percent_of_the_mean_size": 38.8, "mean_absolute_difference_in_changes_between_members_as_percent_of_their_mean_size": 9.3}, "B2GP-PLYP-D3(BJ) against ωB97M-V": {"on_each_member's_sign": {"agree": 3, "disagree": 0, "too_close_to_tell": 1}, "on_each_pair's_order": {"agree": 3, "disagree": 0, "too_close_to_tell": 3}, "mean_difference": 0.055, "mean_absolute_difference_as_percent_of_the_mean_size": 32.8, "mean_absolute_difference_in_changes_between_members_as_percent_of_their_mean_size": 9.3}, "CCSD(T) against ωB97M-V": {"on_each_member's_sign": {"agree": 3, "disagree": 0, "too_close_to_tell": 1}, "on_each_pair's_order": {"agree": 3, "disagree": 0, "too_close_to_tell": 3}, "mean_difference": 0.0725, "mean_absolute_difference_as_percent_of_the_mean_size": 43.3, "mean_absolute_difference_in_changes_between_members_as_percent_of_their_mean_size": 25.6}}}]}